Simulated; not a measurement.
{"formula": "C15H18ClNO2", "space_group": "P2_1", "property": "electric field gradients and quadrupole couplings", "method": {"name": "r²SCAN+rVV10", "program": "dft", "known_error": "In our tests on 74 crystals, 83 quadrupole couplings of various elements lay typically 10% from the measured ones, and within 25% four times in five, though small ones can be far off."}, "notes": ["The gradients are for atoms at rest. Vzz is the tensor's principal value of largest size. A coupling is the size of eQVzz/h, for the isotope's tabulated quadrupole moment Q (Stone, IAEA, INDC(NDS)-0833, 2021). A site's number counts its element's sites in the structure's order.", "Our tests had no ²H, and no ¹⁴N in a molecule. Where water or a CH₃, NH₃ or NH₄ group turns, a measured coupling is an average, and can be far smaller.", "The remaining notes are on the crystal's structure and ground state.", "In a crystal of molecules, the gap in r²SCAN+rVV10 was typically 35 to 45% narrower than by G₀W₀ in our tests."], "caution": "Some of these results are doubtful; see the notes after them.", "values": {"sites": {"C1": {"Vzz_1e21_V_per_m2": 2.85, "asymmetry": 0.27}, "C2": {"Vzz_1e21_V_per_m2": 2.88, "asymmetry": 0.08}, "C3": {"Vzz_1e21_V_per_m2": 0.71, "asymmetry": 0.52}, "C4": {"Vzz_1e21_V_per_m2": 3.63, "asymmetry": 0.19}, "C5": {"Vzz_1e21_V_per_m2": 3.0, "asymmetry": 0.05}, "C6": {"Vzz_1e21_V_per_m2": -0.75, "asymmetry": 0.41}, "C7": {"Vzz_1e21_V_per_m2": 2.34, "asymmetry": 0.29}, "C8": {"Vzz_1e21_V_per_m2": -0.98, "asymmetry": 0.56}, "C9": {"Vzz_1e21_V_per_m2": 2.72, "asymmetry": 0.24}, "C10": {"Vzz_1e21_V_per_m2": 3.69, "asymmetry": 0.47}, "C11": {"Vzz_1e21_V_per_m2": -3.58, "asymmetry": 0.84}, "C12": {"Vzz_1e21_V_per_m2": 3.55, "asymmetry": 0.13}, "C13": {"Vzz_1e21_V_per_m2": 3.81, "asymmetry": 0.04}, "C14": {"Vzz_1e21_V_per_m2": 0.87, "asymmetry": 0.76}, "C15": {"Vzz_1e21_V_per_m2": 1.22, "asymmetry": 0.94}, "H1": {"Vzz_1e21_V_per_m2": 2.83, "asymmetry": 0.07, "isotope": "2H", "quadrupole_coupling_size_MHz": 0.196, "highest_NQR_line_MHz": 0.15}, "H2": {"Vzz_1e21_V_per_m2": 2.71, "asymmetry": 0.02, "isotope": "2H", "quadrupole_coupling_size_MHz": 0.187, "highest_NQR_line_MHz": 0.141}, "H3": {"Vzz_1e21_V_per_m2": 2.87, "asymmetry": 0.05, "isotope": "2H", "quadrupole_coupling_size_MHz": 0.199, "highest_NQR_line_MHz": 0.151}, "H4": {"Vzz_1e21_V_per_m2": 2.62, "asymmetry": 0.04, "isotope": "2H", "quadrupole_coupling_size_MHz": 0.181, "highest_NQR_line_MHz": 0.138}, "H5": {"Vzz_1e21_V_per_m2": 1.86, "asymmetry": 0.07, "isotope": "2H", "quadrupole_coupling_size_MHz": 0.129, "highest_NQR_line_MHz": 0.099}, "H6": {"Vzz_1e21_V_per_m2": 2.5, "asymmetry": 0.05, "isotope": "2H", "quadrupole_coupling_size_MHz": 0.173, "highest_NQR_line_MHz": 0.132}, "H7": {"Vzz_1e21_V_per_m2": 2.62, "asymmetry": 0.02, "isotope": "2H", "quadrupole_coupling_size_MHz": 0.181, "highest_NQR_line_MHz": 0.137}, "H8": {"Vzz_1e21_V_per_m2": 2.89, "asymmetry": 0.07, "isotope": "2H", "quadrupole_coupling_size_MHz": 0.2, "highest_NQR_line_MHz": 0.153}, "H9": {"Vzz_1e21_V_per_m2": 2.73, "asymmetry": 0.03, "isotope": "2H", "quadrupole_coupling_size_MHz": 0.189, "highest_NQR_line_MHz": 0.143}, "H10": {"Vzz_1e21_V_per_m2": 2.84, "asymmetry": 0.04, "isotope": "2H", "quadrupole_coupling_size_MHz": 0.196, "highest_NQR_line_MHz": 0.149}, "H11": {"Vzz_1e21_V_per_m2": 2.66, "asymmetry": 0.07, "isotope": "2H", "quadrupole_coupling_size_MHz": 0.184, "highest_NQR_line_MHz": 0.141}, "H12": {"Vzz_1e21_V_per_m2": 2.69, "asymmetry": 0.07, "isotope": "2H", "quadrupole_coupling_size_MHz": 0.186, "highest_NQR_line_MHz": 0.142}, "H13": {"Vzz_1e21_V_per_m2": 2.79, "asymmetry": 0.01, "isotope": "2H", "quadrupole_coupling_size_MHz": 0.193, "highest_NQR_line_MHz": 0.145}, "H14": {"Vzz_1e21_V_per_m2": 2.74, "asymmetry": 0.05, "isotope": "2H", "quadrupole_coupling_size_MHz": 0.189, "highest_NQR_line_MHz": 0.145}, "H15": {"Vzz_1e21_V_per_m2": 2.65, "asymmetry": 0.02, "isotope": "2H", "quadrupole_coupling_size_MHz": 0.183, "highest_NQR_line_MHz": 0.138}, "H16": {"Vzz_1e21_V_per_m2": 2.77, "asymmetry": 0.02, "isotope": "2H", "quadrupole_coupling_size_MHz": 0.192, "highest_NQR_line_MHz": 0.145}, "H17": {"Vzz_1e21_V_per_m2": 2.6, "asymmetry": 0.1, "isotope": "2H", "quadrupole_coupling_size_MHz": 0.18, "highest_NQR_line_MHz": 0.139}, "H18": {"Vzz_1e21_V_per_m2": 2.8, "asymmetry": 0.02, "isotope": "2H", "quadrupole_coupling_size_MHz": 0.194, "highest_NQR_line_MHz": 0.146}, "O1": {"Vzz_1e21_V_per_m2": -11.9, "asymmetry": 0.66, "isotope": "17O", "quadrupole_coupling_size_MHz": 7.34, "highest_NQR_line_MHz": 2.05}, "O2": {"Vzz_1e21_V_per_m2": -14.1, "asymmetry": 0.29, "isotope": "17O", "quadrupole_coupling_size_MHz": 8.73, "highest_NQR_line_MHz": 2.58}, "N": {"Vzz_1e21_V_per_m2": -3.34, "asymmetry": 0.28, "isotope": "14N", "quadrupole_coupling_size_MHz": 1.65, "highest_NQR_line_MHz": 1.35}, "Cl": {"Vzz_1e21_V_per_m2": 34.1, "asymmetry": 0.14, "Vzz_axis": "towards a neighbouring C", "isotope": "35Cl", "quadrupole_coupling_size_MHz": 67.4, "highest_NQR_line_MHz": 33.8}}}, "structure": {"cell": {"a": 8.203, "b": 6.334, "c": 12.419, "beta": 100.5}, "sites": [["C", "2a", 0.0172, 0, 0.1871], ["C", "2a", 0.0722, 0.1016, 0.1003], ["C", "2a", 0.0793, 0.8012, 0.7031], ["C", "2a", 0.0772, 0.2776, 0.3864], ["C", "2a", 0.0942, 0.8118, 0.226], ["C", "2a", 0.1254, 0.5926, 0.7672], ["C", "2a", 0.1979, 0.0169, 0.0525], ["C", "2a", 0.2074, 0.4352, 0.7002], ["C", "2a", 0.2185, 0.7222, 0.1783], ["C", "2a", 0.2279, 0.8769, 0.6539], ["C", "2a", 0.2687, 0.8262, 0.0919], ["C", "2a", 0.3426, 0.5393, 0.6494], ["C", "2a", 0.3625, 0.7855, 0.4954], ["C", "2a", 0.392, 0.8852, 0.7352], ["C", "2a", 0.4689, 0.6626, 0.7324], ["H", "2a", 0.0151, 0.2487, 0.0684], ["H", "2a", 0.0535, 0.9211, 0.7609], ["H", "2a", 0.0585, 0.7288, 0.2943], ["H", "2a", 0.1179, 0.3657, 0.6339], ["H", "2a", 0.1403, 0.6616, 0.5344], ["H", "2a", 0.1968, 0.0217, 0.6075], ["H", "2a", 0.2185, 0.6372, 0.8385], ["H", "2a", 0.2387, 0.0969, -0.015], ["H", "2a", 0.2633, 0.3069, 0.7536], ["H", "2a", 0.2715, 0.5721, 0.2084], ["H", "2a", 0.3064, 0.9298, 0.4576], ["H", "2a", 0.3618, 0.6626, 0.434], ["H", "2a", 0.3723, 0.9287, 0.8168], ["H", "2a", 0.3969, 0.4256, 0.6004], ["H", "2a", 0.4102, 0.1711, 0.2922], ["H", "2a", 0.4732, 1.0047, 0.7098], ["H", "2a", 0.4886, 0.8154, 0.5386], ["H", "2a", 0.4858, 0.5851, 0.8119], ["O", "2a", 0.0602, 0.1655, 0.4688], ["O", "2a", 0.2078, 0.3655, 0.3727], ["N", "2a", 0.2603, 0.7096, 0.5741], ["Cl", "2a", 0.4242, 0.7145, 0.0317]], "relaxed_in": "r²SCAN+rVV10", "starting_structure": "a measured one from the Crystallography Open Database"}, "ground_state": {"method": "r²SCAN+rVV10", "program": "dft", "energy_above_hull_meV_per_atom": 174, "magnetic_order": "none"}, "notes_on_the_results": {"notes": ["Among the atoms of Cl, Vzz lies along 2 different directions.", "By Löwdin's projections, Cl's p orbital along the axis of Vzz holds 1.29 electrons, and the two across it 1.94 each on average. These counts move charge from anions to cations, so they compare only between sites with like neighbours, and to about 0.03 electron. In our tests such counts followed large changes of a gradient, but not always those of about 10%.", "Where the asymmetry is near 1, Vzz's sign and axis say little.", "The remaining notes are on the crystal's structure and ground state.", "Its volume ends 5% smaller than in the measured structure from which it began. The calculation leaves out thermal and zero-point expansion."]}, "run_times": {"this_property": ["r²SCAN+rVV10 single point with electric field gradients (74 atoms, 60 k-points): 56 s on 16 vCPUs (Intel Xeon).", "r²SCAN+rVV10 single point (74 atoms, 60 k-points): 71 s on 16 vCPUs (Intel Xeon).", "Together these used 34 vCPU-minutes."]}}